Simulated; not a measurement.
{"material": "amorphous Hf₆₀Sc₂₃La₁₇ oxide", "family": "amorphous high-κ oxides", "design": {"base": "Hf", "second": "Sc", "second_percent": 23, "third": "La", "third_percent": 17, "fourth": null, "fourth_percent": 0, "nitrogen": 0}, "nominal_atomic_percent": {"Hf": 21.43, "La": 6.07, "O": 64.29, "Sc": 8.21}, "method": "One cell of this glass, which learned potentials quenched from the melt and DFT then relaxed. One cell's values scatter about the glass's. Springs kept the hot anions from pairing. So fast a quench leaves more disorder than a real glass has, and the composition may really crystallise or unmix. VASP then calculated the cells in r²SCAN+rVV10 at one k-point, without spin. A cell counts as relaxed if no force is over 0.15 eV/Å. A learned potential proposes how the ions follow a strain or a field, and directions in which it slides are pinned. That can leave one cell's modulus a fifth too high. The moduli are Voigt's averages, an upper bound. Neighbours are counted within 1.32 times the cation's usual distance to its three nearest anions, and their means are over the cations. The mean bond length averages each kind of bond's median. The formation energy is from the elements' crystals and molecules, whose runs had their own cutoff and k-meshes, with no correction. The electrons' responses are plain r²SCAN's. The spectrum is of independent electrons on a finer mesh, with the empty bands raised by HSE06's shift. Tauc's line is fitted where α is 30,000 to 200,000 per cm, and no gap is given where it ends well below the cells' lowest transitions. The index is at 633 nm, from ε∞ in a finite field, with that spectrum's dispersion.", "check_against_measurements": {"summary": "Against measurements on dense films and bulk glasses of oxides and oxynitrides, this method's mean error, and its root-mean-square error in a change, were: density 1% low and 5% (45 cases); Young's modulus 18% low and 21% (29 cases); index 1% high and 3% (34 cases); dielectric constant κ 3% low and 37% (76 cases); Tauc gap 13% low and 23% (31 cases, and 1 with no value). Over amorphous materials of all sorts, they were 1% high and 2% for 50 bond lengths, and 1% high and 13% for 53 coordination numbers. No formation energy or thermal conductivity was compared.", "properties": {"density": {"bar": "met", "least_change_taken_as_resolved": "12%"}, "Young's modulus": {"bar": "missed, with an error in a change of 21% (23% among films), against a bar of 11% and 64% for predicting no change", "least_change_taken_as_resolved": "26%"}, "refractive index": {"bar": "missed, with an error in a change of 4.1% among films, against a bar of 3.5% and 19% for predicting no change", "least_change_taken_as_resolved": "7%"}, "dielectric constant κ": {"bar": "missed, with an error in a change of 37% (45% among films), against a bar of 15% and 90% for predicting no change", "least_change_taken_as_resolved": "57%"}, "Tauc gap": {"bar": "missed, with an error in a change of 23%, against a bar of 9% and 39% for predicting no change", "least_change_taken_as_resolved": "26%"}, "mean bond length": {"bar": "missed, with an error in a change of 2.7% among films, against a bar of 2% and 22% for predicting no change", "least_change_taken_as_resolved": "4%"}, "mean coordination number": {"bar": "missed, with an error in a change of 13% (15% among films), against a bar of 10% and 69% for predicting no change", "least_change_taken_as_resolved": "17%"}}}, "atoms_in_the_cell": {"Hf": 21, "La": 6, "O": 63, "Sc": 8}, "density_g_per_cm3": 7.639, "youngs_modulus_gpa": 131.867, "mean_coordination": 6.4, "mean_bond_length_angstrom": 2.179, "formation_energy_ev_per_atom": -3.766, "static_dielectric_constant": 18.974, "refractive_index": 2.063, "tauc_gap_ev": 5.469, "bulk_modulus_gpa": 129.479, "shear_modulus_gpa": 49.564, "electronic_dielectric_constant": 4.136, "hse06_gap_between_levels_at_gamma_ev": 5.368, "failures": [], "structure_from_the_learned_potential": {"cubic_cell_side_angstrom": 10.922, "positions_angstrom": {"Hf": [[2.136, 4.568, 5.396], [4.35, 7.35, 1.415], [9.756, 1.599, 0.366], [3.397, 9.693, 3.373], [6.666, 9.491, 0.92], [5.716, 1.265, 10.045], [2.706, 5.308, 10.35], [7.62, 9.495, 8.399], [0.391, 2.34, 3.448], [2.135, 1.122, 0.771], [8.057, 3.359, 9.318], [8.772, 3.988, 2.784], [2.999, 7.681, 6.047], [10.219, 8.764, 10.661], [0.061, 8.11, 5.759], [3.796, 2.054, 4.416], [6.657, 1.603, 2.863], [7.91, 6.543, 9.662], [1.348, 0.26, 5.874], [2.528, 4.143, 2.096], [10.921, 5.876, 8.029]], "La": [[6.459, 9.54, 4.715], [2.56, 2.438, 8.356], [3.356, 9.298, 9.496], [5.639, 5.286, 4.252], [9.026, 1.334, 6.079], [9.89, 10.092, 2.833]], "O": [[5.835, 2.556, 4.803], [3.69, 4.112, 3.763], [5.151, 8.566, 0.05], [6.647, 3.705, 2.464], [9.887, 3.277, 10.082], [2.561, 10.356, 1.704], [0.731, 1.147, 10.186], [1.01, 9.323, 9.855], [3.149, 0.233, 4.933], [4.893, 0.661, 3.307], [7.282, 7.53, 7.926], [0.952, 4.478, 6.971], [2.494, 2.144, 2.595], [10.536, 3.4, 1.668], [6.22, 3.217, 10.342], [10.025, 7.918, 4.002], [2.257, 10.857, 7.74], [10.812, 0.62, 4.458], [4.08, 7.853, 7.756], [1.427, 6.591, 4.91], [8.454, 2.042, 1.884], [7.498, 10.412, 6.694], [2.826, 7.708, 2.682], [7.942, 8.358, 10.557], [1.699, 2.376, 5.074], [6.169, 6.451, 2.105], [4.073, 5.201, 1.154], [7.789, 8.905, 2.539], [6.308, 0.543, 1.082], [1.126, 4.398, 3.584], [6.17, 5.03, 6.736], [7.663, 2.711, 7.438], [9.59, 2.981, 4.281], [3.722, 0.824, 10.41], [7.155, 7.389, 4.972], [9.349, 10.451, 0.614], [8.039, 5.184, 4.317], [9.615, 5.809, 2.211], [3.731, 5.845, 5.924], [10.027, 6.833, 9.891], [6.211, 10.31, 9.508], [9.476, 9.806, 8.911], [2.513, 3.261, 0.214], [3.09, 7.206, 10.626], [4.353, 8.614, 4.971], [0.272, 0.992, 1.856], [5.149, 9.058, 2.471], [3.648, 4.727, 8.72], [8.155, 4.972, 0.098], [0.904, 5.014, 9.618], [3.683, 3.116, 6.275], [4.958, 1.85, 8.265], [8.747, 5.178, 8.286], [1.242, 7.403, 7.398], [1.729, 9.167, 4.979], [0.21, 1.452, 7.247], [1.357, 5.599, 1.233], [8.085, 1.451, 9.933], [10.908, 8.294, 1.548], [10.695, 9.91, 6.546], [9.751, 6.783, 6.587], [7.812, 0.481, 4.012], [5.985, 5.959, 9.844]], "Sc": [[0.728, 6.862, 2.78], [8.281, 7.044, 3.238], [4.964, 6.067, 8.03], [7.916, 6.092, 6.37], [6.157, 4.79, 0.703], [10.435, 4.961, 0.306], [5.731, 2.983, 6.814], [0.317, 10.777, 8.568]]}}, "structure_relaxed_by_dft": {"cubic_cell_side_angstrom": 10.895, "positions_angstrom": {"Hf": [[2.137, 4.553, 5.386], [4.337, 7.342, 1.409], [9.729, 1.59, 0.354], [3.397, 9.682, 3.367], [6.652, 9.483, 0.91], [5.691, 1.262, 10.024], [2.701, 5.302, 10.324], [7.597, 9.458, 8.394], [0.391, 2.33, 3.435], [2.121, 1.118, 0.766], [8.033, 3.351, 9.299], [8.754, 3.986, 2.775], [2.988, 7.668, 6.034], [10.186, 8.74, 10.644], [0.06, 8.09, 5.75], [3.786, 2.052, 4.398], [6.642, 1.608, 2.867], [7.89, 6.521, 9.633], [1.354, 0.255, 5.863], [2.517, 4.136, 2.084], [10.889, 5.868, 8.014]], "La": [[6.445, 9.512, 4.715], [2.524, 2.448, 8.354], [3.348, 9.288, 9.474], [5.621, 5.288, 4.241], [9.0, 1.321, 6.066], [9.855, 10.069, 2.837]], "O": [[5.829, 2.551, 4.777], [3.676, 4.105, 3.75], [5.161, 8.53, 0.036], [6.632, 3.703, 2.458], [9.862, 3.275, 10.059], [2.568, 10.319, 1.683], [0.714, 1.155, 10.151], [1.006, 9.318, 9.851], [3.146, 0.232, 4.922], [4.885, 0.635, 3.311], [7.268, 7.502, 7.899], [0.964, 4.47, 6.967], [2.493, 2.133, 2.583], [10.523, 3.386, 1.669], [6.199, 3.208, 10.326], [9.99, 7.902, 3.993], [2.256, 10.8, 7.713], [10.797, 0.62, 4.446], [4.069, 7.85, 7.736], [1.418, 6.576, 4.908], [8.434, 2.045, 1.875], [7.473, 10.384, 6.689], [2.815, 7.676, 2.695], [7.925, 8.335, 10.524], [1.707, 2.372, 5.055], [6.165, 6.441, 2.103], [4.064, 5.195, 1.149], [7.762, 8.886, 2.534], [6.272, 0.561, 1.089], [1.116, 4.395, 3.576], [6.155, 5.007, 6.721], [7.651, 2.712, 7.411], [9.563, 2.966, 4.274], [3.702, 0.82, 10.377], [7.123, 7.351, 4.955], [9.299, 10.421, 0.613], [8.03, 5.163, 4.316], [9.592, 5.797, 2.198], [3.731, 5.837, 5.911], [10.009, 6.811, 9.864], [6.196, 10.285, 9.505], [9.453, 9.773, 8.888], [2.505, 3.25, 0.204], [3.078, 7.2, 10.612], [4.34, 8.602, 4.95], [0.271, 0.982, 1.845], [5.136, 9.036, 2.448], [3.645, 4.713, 8.694], [8.138, 4.957, 0.098], [0.907, 4.992, 9.589], [3.672, 3.118, 6.254], [4.942, 1.834, 8.241], [8.735, 5.155, 8.261], [1.235, 7.397, 7.389], [1.717, 9.151, 4.958], [0.234, 1.459, 7.23], [1.352, 5.588, 1.219], [8.066, 1.434, 9.896], [10.884, 8.274, 1.552], [10.654, 9.893, 6.536], [9.727, 6.759, 6.563], [7.804, 0.472, 4.0], [5.969, 5.934, 9.818]], "Sc": [[0.735, 6.848, 2.784], [8.254, 7.032, 3.218], [4.95, 6.056, 8.0], [7.908, 6.046, 6.342], [6.141, 4.778, 0.703], [10.414, 4.952, 0.302], [5.712, 2.967, 6.794], [0.31, 10.735, 8.539]]}}, "run_times": ["melt and quench on the learned potential PET-MAD-S 1.6 (with VASP's single points, to correct its pressure), 6 runs (98 atoms): 6,545 to 7,815 s each on 4 vCPUs (AMD EPYC).", "r²SCAN+rVV10 relaxation in VASP, 6 runs (98 atoms): 309 to 1,352 s each on 16 vCPUs (AMD EPYC, Intel Xeon).", "r²SCAN response to a field in VASP, 4 runs (98 atoms): 1,464 to 2,791 s each on 16 vCPUs (AMD EPYC, Intel Xeon).", "r²SCAN+rVV10 force constants in VASP, 4 runs (98 atoms): 850 to 1,787 s each on 16 vCPUs (AMD EPYC, Intel Xeon).", "r²SCAN+rVV10 elastic constants in VASP, 6 runs (98 atoms): 1,270 to 3,074 s each on 16 vCPUs (AMD EPYC).", "HSE06 levels in VASP, 4 runs (98 atoms): 369 to 495 s each on 16 vCPUs (AMD EPYC).", "r²SCAN optical spectrum in VASP, 4 runs (98 atoms): 1,019 to 1,870 s each on 16 vCPUs (AMD EPYC)."]}